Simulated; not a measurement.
{"formula": "Sr5PtIn2", "space_group": "Pbam", "property": "Bader charges", "method": {"name": "r²SCAN, with Bader's analysis of the density", "program": "our DFT code", "known_error": "In our tests on over 100 crystals, our DFT code's and VASP's mean charges of an element differed by 0.01 e in the median, and by about 0.3 e at most, in perchlorates, where our DFT code's match a calculation with all the electrons."}, "notes": ["Sites are numbered by element in the order of the structure's list, and are given only where an element's atoms differ by 0.05 e or more.", "A Bader charge is not an oxidation state: in a salt it's usually smaller, and in an alloy it also counts how the atoms share the space.", "Our own script averages the atoms' charges, and gives any maximum of the density on a bond between two like atoms of a non-metal or metalloid to those atoms.", "Electrons between the atoms, as in an electride, count as an atom's unless the density has a maximum there.", "The values leave out spin–orbit coupling."], "caution": "The crystal's structure or ground state is in some doubt; see the notes after the results.", "values": {"mean_charges_e": {"Sr": 1.24, "Pt": -2.08, "In": -2.07}, "charges_of_unlike_sites_e": {"Sr1": 1.17, "Sr2": 1.29, "Sr3": 1.23}, "mean_basin_volumes_Å3": {"Sr": 24.9, "Pt": 49.3, "In": 64.0}}, "structure": {"cell": {"a": 9.545, "b": 14.114, "c": 4.482}, "sites": [["Sr", "2a", 0, 0, 0], ["Sr", "4g", 0.1593, 0.3132, 0], ["Sr", "4h", 0.173, 0.583, 0.5], ["Pt", "2c", 0, 0.5, 0], ["In", "4h", 0.0468, 0.8223, 0.5]], "relaxed_in": "r²SCAN", "starting_structure": "a calculated one from the Alexandria database"}, "ground_state": {"method": "r²SCAN", "program": "our DFT code", "energy_above_hull_meV_per_atom": 56, "magnetic_order": "ferromagnetic", "kind_of_order_is_decided_in_this_method": false}, "notes_on_the_results": {"notes": ["The remaining notes are on the crystal's structure and ground state.", "The magnetic order is undecided, since the lowest states are too close to rank with confidence. DFT often gives a metal weak moments that the real one lacks, so this one's may not be real."]}, "run_times": {"this_property": ["Our DFT code, r²SCAN single point with Bader charges (16 atoms, 144 k-points, spin-polarised): 95 s on 16 vCPUs (AMD EPYC)."]}}